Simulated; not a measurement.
{"formula": "CdZnO2", "space_group": "P3m1", "property": "large polarons", "method": {"name": "r²SCAN, by Fröhlich's model and Feynman's solution of it, from the band masses, the Born charges and the vibrations at Γ", "program": "dft", "known_error": "In our tests on six simple semiconductors and halides, the electrons' coupling lay within 20% of the value that follows from measurements in five (listed by Devreese, arXiv:cond-mat/0004497) and was half of it in CuCl (whose measured phonon we took from memory), and holes, edges of d or f bands and compounds of Pb, Bi or Po weren't tested."}, "notes": ["Masses are in electron masses, at the polar phonons' energy from each band edge, and α is the Fröhlich coupling. The model leaves out short-range forces, which can trap a carrier whatever its α.", "The remaining notes are on the crystal's structure and ground state.", "The gap of an oxide of Zn, Cd, In or tetravalent Sn in r²SCAN is often half the real one."], "caution": "Some of these results are doubtful; see the notes after them.", "structure": {"cell": {"a": 3.381, "c": 5.623}, "sites": [["Cd", "1a", 0, 0, 0], ["Zn", "1b", "1/3", "2/3", 0.4928], ["O", "1a", 0, 0, 0.391], ["O", "1b", "1/3", "2/3", 0.8371]], "relaxed_in": "r²SCAN", "starting_structure": "a calculated one from the Materials Project"}, "values": {"electron_frohlich_coupling": 0.394, "electron_polaron_binding_meV": 23, "electron_polaron_mass_m_e": 0.13, "hole_frohlich_coupling": 1.4, "hole_polaron_binding_meV": 85, "hole_polaron_mass_m_e": 3.0, "mean_longitudinal_polar_phonon_meV": 59}, "ground_state": {"method": "r²SCAN", "program": "dft", "energy_above_hull_meV_per_atom": 92, "magnetic_order": "none"}, "notes_on_the_results": {"notes": ["ε∞ is 6.04 and ε₀ is 11.4, and 1/ε∞ − 1/ε₀, as a mean over directions, is 0.0780. The longitudinal polar modes that screen most lie at about 64 meV.", "Electrons, at Γ: the conductivity mass is 0.12, and α uses ⟨√m⟩² = 0.11. Summed over the polar modes, α is 0.39, and with a mean phonon of 59 meV the length √(ħ/2mω) is 24.1 Å. The polaron is bound by 23.5 meV, and its mass is 0.13.", "Holes, at Γ: the conductivity mass is 2.2, and α uses ⟨√m⟩² = 1.4, over 2 bands. Summed over the polar modes, α is 1.40, and with a mean phonon of 59 meV the length √(ħ/2mω) is 6.7 Å. The polaron is bound by 84.6 meV, and its mass is 3.0. With the band's anisotropy, the coupling adds to the polaron's mass, to first order, as α = 1.64 would in a round band. By direction and band, the masses run from about 0.11 to 3.5 or more, so one mass stands for them only roughly.", "Each band within 0.12 eV of an edge is calculated out to 0.4 Å⁻¹ from it, and interpolated smoothly between the calculated directions. The conductivity mass is from the carriers' mean squared speed in those bands, by Boltzmann's weights. Their kT is set to two fifths of the phonons' energy, so that a parabolic band's current would be carried at that energy.", "For the coupling and the range of masses, a band is taken as a parabola in each direction, which understates α and the polaron's mass where it flattens further out. Where it doesn't reach the phonons' energy, the parabola is fitted where it comes nearest to that, and is rough. In the coupling, a split-off band counts by its Boltzmann factor at 300 K, or is left out if it's over 0.04 eV away and flat in some direction. A polaron's mass is the conductivity mass times the factor that Feynman's whole solution gives for the ellipsoid that best fits its band.", "With so narrow a calculated gap, ε∞ and a light band's mass can be far off, and the polarons' values with them.", "The remaining notes are on the crystal's structure and ground state.", "Another structure of this formula, one from Alexandria in space group Pna2_1, lies 51 meV per atom below the crystal."]}, "run_times": {"this_property": ["r²SCAN DFPT Γ-point phonons, permittivity and Born charges with their ground state (4 atoms, 847 k-points, further k-points of its own for the field's response): 98 s on 4 vCPUs (Intel Xeon 6975P-C).", "r²SCAN single point with band energies (4 atoms, 450 k-points, bands at 56 k-points): 6 s on 4 vCPUs (AMD EPYC).", "Together these used 6.9 vCPU-minutes."]}}